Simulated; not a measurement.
{"subject": "Ge with Pb on 0.781% of the Ge sites (3.4×10²⁰ cm⁻³)", "series": ["Dopants on 0.781% of the Ge sites of Ge (3.4×10²⁰ cm⁻³)", "Pb in Ge"], "host": {"name": "Ge", "space_group": "Fd-3m", "conventional_vectors_ang": {"a": [5.676, 0.0, 0.0], "b": [0.0, 5.676, 0.0], "c": [0.0, 0.0, 5.676]}, "about": "Its lattice was relaxed beforehand in our DFT code, with r²SCAN. Its conduction edge is taken at L, whose valleys hold nearly all of its electrons, though at this lattice most of these methods put the valley at Γ a little lower.", "conduction_edge_at": "L", "valence_edge_at": "Γ"}, "cell": {"about": "One neutral dopant in a periodic cell with the undoped lattice, so the dopants form an ordered array, all of them substitutional, with no pairs, clusters or compensating defects. It doesn't show whether so much can be dissolved, or how much of it would be active in a real sample. In particular, one neutral dopant can't form a negative DX centre by taking another's electron.", "formula": "Ge127Pb", "nearest_dopants_apart_ang": 16.1, "vectors_ang": [[0.0, 11.353, 11.353], [11.353, 0.0, 11.353], [11.353, 11.353, 0.0]]}, "structure": {"method": "r²SCAN in VASP 6.6.1 (our patched build), on a k-mesh of 3×3×3, through Γ, with our own optimiser. PBEsol first relaxed 6 starts with no symmetry in a cell of 64 atoms: the dopant on its site, with its neighbours moved out or in, with a bond broken in either of two ways, and shaken. r²SCAN then relaxed the lowest few there, each with the symmetry that it nearly had, and the best once more with no symmetry and a bond stretched. The lowest, and up to three others that might be lower at this concentration, were then relaxed in this cell. A form with less symmetry is taken only if it's lower by about 0.03 eV. In r²SCAN, a dopant whose valence differs from the replaced atom's began with a moment, and unless one is given lost it, or was lower without it. A hybrid's own relaxation, which wasn't run, might trap a carrier that this leaves free.", "site": "Ge site, beside 4 Ge", "point_group": "-43m", "keeps_the_site's_symmetry": true, "dopant's_move_ang": 0.0, "bonds_ang": ["Ge 2.632", "Ge 2.632", "Ge 2.632", "Ge 2.632"], "the_replaced_atom's_bonds_ang": ["Ge 2.458", "Ge 2.458", "Ge 2.458", "Ge 2.458"], "atoms_near_the_dopant_ang": ["Pb 0.000 0.000 0.000", "Ge -1.520 1.520 1.520", "Ge 1.520 -1.520 1.520", "Ge -1.520 -1.520 -1.520", "Ge 1.520 1.520 -1.520", "Ge 2.866 2.866 -0.002", "Ge 0.002 2.866 -2.866", "Ge -0.002 2.866 2.866", "Ge -2.866 2.866 0.002", "Ge -2.866 -2.866 -0.002", "Ge 2.866 -0.002 2.866", "Ge 0.002 -2.866 2.866", "Ge -2.866 -0.002 -2.866", "Ge -2.866 0.002 2.866", "Ge -0.002 -2.866 -2.866", "Ge 2.866 0.002 -2.866", "Ge 2.866 -2.866 0.002"]}, "lattice_strain": {"method": "r²SCAN in VASP 6.6.1 (our patched build): the doped cell's stress, less the undoped cell's and corrected for the plane waves' cutoff and the forces left on its atoms, over the host's stiffness. This is the strain that would free the cell, to first order, averaged over the dopant's orientations. It includes the free carriers' own effect. The bands below are at the undoped lattice, and the gap's further change is the undoped host's under this strain, in r²SCAN.", "known_error": "Against measured lattices, for 17 dopants in Si, Ge, diamond, GaAs, GaSb and two oxides, the median error in the strain over the dopants' density was 0.25 Å³, or 9%, with every sign right, which passed our check. In those oxides, Nb's in SrTiO₃ was 1% too large, and Sn's in In₂O₃ 37% too small. It has no layered host.", "mean_linear_strain_percent": 0.174, "linear_strain_over_the_dopants'_density_ang3": 5.08, "gap's_further_change_eV": -0.018}, "bands": {"method": "Each method is a self-consistent run in VASP 6.6.1 (our patched build) on the structure above, with a Gaussian smearing of 0.08 eV and no spin–orbit coupling. Our own script unfolds its orbitals by projecting them on the host's Bloch states. A doped cell's band edge is where most of the weight of the host's edge state has gone, so the dopant's own states may lie in the gap beyond it. Where the dopant splits degenerate states, an edge or valley is the mean of those that fold onto one k-point of the cell. Changes are from the same cell with no dopant, and an edge's own shift is against the mean potential at the cores of the host's atoms beyond the dopant's neighbours. A share on an atom is that of the weight within all the atoms' spheres. Carriers count as free where over half of their orbital (or 35%, if that gives a whole number of them) lies on the host's few states nearest the edge, or nearly all on its nearest dozen, and the edge itself holds some. Two filled orbitals that share one such state evenly count as one. The plane waves reach 330 eV, with the PAW files Ge_GW and Pb_d_GW. HSE06 takes Pb_d for the dopant. The array folds host states near the conduction edge onto each other, and the dopant's self-consistent potential mixes them. The scattering potential is the root-mean-square matrix element between those that first become nearly level, about 0.02 eV from the edge and 0.96 Å⁻¹ apart, times the cell's volume. Where a second band is nearly level at the same wavevector, the mean includes the element with it too, which may be zero by symmetry. In the Born approximation the rate of scattering between them goes as its square. It isn't a mobility, and says nothing of scattering between other states. It's left out where the dopant mixes them strongly with further levels.", "known_error": "It missed our check on the differences between one host's dopants. In our tests on F in ZnO and Al in Si, a cutoff of 620 eV with finer grids moved the meta-GGAs' change of gap, Fermi level and mass by at most 1%. For Al in 54 atoms of Si, a finer k-mesh moved HSE06's by 3%, 1% and under 1%. The array's shape matters. For 147 dopants in two shapes of cell, scaled to one concentration, r²SCAN's change of gap differed by a median of 0.012 eV (28% of it), and for one in ten by over 0.04 eV, or more than its own size.", "HSE06, a screened hybrid": {"k_mesh": "2×2×2, through Γ", "spin": "It was run without spin.", "outcome": "It gives no free carriers.", "undoped_gap_eV": 0.736, "gap_change_eV": -0.021, "conduction_edge": {"shift_eV": 0.002, "weight_kept_percent": 99, "on_the_dopant_percent": 0.6}, "valence_edge": {"shift_eV": 0.024, "weight_kept_percent": 98, "on_the_dopant_percent": 1.6}, "gap_between_the_cell's_filled_and_empty_bands_at_the_k_points_run_eV": 0.664, "next_valleys": [{"band": "conduction", "at": "Γ", "from_the_edge_when_undoped_eV": -0.041, "change_eV": 0.004}, {"band": "conduction", "at": "0.81 of the way from Γ to X", "from_the_edge_when_undoped_eV": 0.322, "change_eV": -0.002}], "conduction_band_at_the_level_that_one_electron_for_each_dopant_would_reach": {"slope_over_the_undoped_band's": 1.0, "at_each_pair_of_k_points": [1.0, 1.0], "with_only_the_seven_nearest_put_down_to_the_array": 1.0, "with_the_array's_own_slowing": 1.0, "weight_kept_percent": 99, "on_the_dopant_percent": 0.4, "on_the_replaced_atom_when_undoped_percent": 0.8}, "scattering_potential_for_electrons_eV_ang3": 41.0, "notes": ["The cell's own gap is narrower than that between these edges, since other states lie between them.", "In this method the undoped conduction band has another state 0.03 eV further into the gap than the edge that is followed, and so a narrower gap than is given."]}, "r²SCAN, a meta-GGA": {"k_mesh": "5×5×5, through Γ", "spin": "It was run without spin.", "outcome": "It gives no free carriers.", "undoped_gap_eV": 0.448, "gap_change_eV": -0.021, "conduction_edge": {"shift_eV": 0.002, "weight_kept_percent": 99, "on_the_dopant_percent": 0.7}, "valence_edge": {"shift_eV": 0.024, "weight_kept_percent": 98, "on_the_dopant_percent": 1.6}, "gap_between_the_cell's_filled_and_empty_bands_at_the_k_points_run_eV": 0.359, "next_valleys": [{"band": "conduction", "at": "Γ", "from_the_edge_when_undoped_eV": -0.062, "change_eV": 0.003}, {"band": "conduction", "at": "0.81 of the way from Γ to X", "from_the_edge_when_undoped_eV": 0.346, "change_eV": -0.002}], "conduction_band_at_the_level_that_one_electron_for_each_dopant_would_reach": {"slope_over_the_undoped_band's": 1.0, "at_each_pair_of_k_points": [1.0, 1.0], "with_only_the_seven_nearest_put_down_to_the_array": 1.0, "with_the_array's_own_slowing": 1.0, "weight_kept_percent": 99, "on_the_dopant_percent": 0.5, "mostly_in_its_shell": "s", "on_the_replaced_atom_when_undoped_percent": 0.8}, "scattering_potential_for_electrons_eV_ang3": 39.0, "notes": ["The cell's own gap is narrower than that between these edges, since other states lie between them.", "In this method the undoped conduction band has another state 0.06 eV further into the gap than the edge that is followed, and so a narrower gap than is given."]}, "TASK, a meta-GGA made for band gaps": {"k_mesh": "5×5×5, through Γ", "spin": "It was run without spin.", "outcome": "It gives no free carriers.", "undoped_gap_eV": 0.785, "gap_change_eV": -0.026, "conduction_edge": {"shift_eV": 0.0, "weight_kept_percent": 99, "on_the_dopant_percent": 0.8}, "valence_edge": {"shift_eV": 0.026, "weight_kept_percent": 98, "on_the_dopant_percent": 1.6}, "gap_between_the_cell's_filled_and_empty_bands_at_the_k_points_run_eV": 0.679, "next_valleys": [{"band": "conduction", "at": "Γ", "from_the_edge_when_undoped_eV": -0.077, "change_eV": 0.004}, {"band": "conduction", "at": "0.81 of the way from Γ to X", "from_the_edge_when_undoped_eV": 0.439, "change_eV": -0.001}], "conduction_band_at_the_level_that_one_electron_for_each_dopant_would_reach": {"slope_over_the_undoped_band's": 1.0, "at_each_pair_of_k_points": [1.0, 1.0], "with_only_the_seven_nearest_put_down_to_the_array": 1.0, "with_the_array's_own_slowing": 1.0, "weight_kept_percent": 99, "on_the_dopant_percent": 0.6, "mostly_in_its_shell": "s", "on_the_replaced_atom_when_undoped_percent": 0.8}, "scattering_potential_for_electrons_eV_ang3": 38.0, "notes": ["The cell's own gap is narrower than that between these edges, since other states lie between them.", "In this method the undoped conduction band has another state 0.08 eV further into the gap than the edge that is followed, and so a narrower gap than is given."]}, "LAK, a meta-GGA made for gaps and bonding": {"k_mesh": "5×5×5, through Γ", "spin": "It was run without spin.", "outcome": "It gives no free carriers.", "undoped_gap_eV": 0.754, "gap_change_eV": -0.027, "conduction_edge": {"shift_eV": 0.001, "weight_kept_percent": 99, "on_the_dopant_percent": 0.4}, "valence_edge": {"shift_eV": 0.027, "weight_kept_percent": 98, "on_the_dopant_percent": 1.7}, "gap_between_the_cell's_filled_and_empty_bands_at_the_k_points_run_eV": 0.717, "next_valleys": [{"band": "conduction", "at": "Γ", "from_the_edge_when_undoped_eV": 0.032, "change_eV": 0.002}, {"band": "conduction", "at": "0.81 of the way from Γ to X", "from_the_edge_when_undoped_eV": 0.3, "change_eV": 0.0}], "conduction_band_at_the_level_that_one_electron_for_each_dopant_would_reach": {"slope_over_the_undoped_band's": 1.0, "at_each_pair_of_k_points": [1.0, 1.0], "with_only_the_seven_nearest_put_down_to_the_array": 1.0, "with_the_array's_own_slowing": 1.0, "weight_kept_percent": 99, "on_the_dopant_percent": 0.6, "mostly_in_its_shell": "s", "on_the_replaced_atom_when_undoped_percent": 0.8}, "scattering_potential_for_electrons_eV_ang3": 35.0}, "agreement": "The methods agree on the number of free carriers. At the undoped lattice the gap narrows in HSE06, r²SCAN, TASK and LAK."}, "run_times": ["PBEsol relaxation of a doped cell in VASP, 6 runs (64 atoms): 252 to 454 s each on 8 vCPUs (AMD EPYC, Intel Xeon).", "r²SCAN relaxation of a doped cell in VASP (64 atoms): 211 s on 16 vCPUs (Intel Xeon).", "r²SCAN relaxation of a doped cell in VASP, 2 runs (64 to 128 atoms): 593 s each on 32 vCPUs (AMD EPYC, Intel Xeon).", "r²SCAN stress of the doped cell in VASP (128 atoms): 1,615 s on 32 vCPUs (Intel Xeon).", "r²SCAN stress of the undoped cell in VASP (128 atoms): 1,614 s on 32 vCPUs (Intel Xeon).", "r²SCAN bands of the doped cell in VASP (128 atoms): 883 s on 32 vCPUs (AMD EPYC).", "r²SCAN bands of the undoped cell in VASP (128 atoms): 1,692 s on 32 vCPUs (AMD EPYC).", "TASK bands of the doped cell in VASP (128 atoms): 1,601 s on 32 vCPUs (Intel Xeon).", "TASK bands of the undoped cell in VASP (128 atoms): 1,490 s on 32 vCPUs (AMD EPYC).", "LAK bands of the doped cell in VASP (128 atoms): 1,327 s on 32 vCPUs (AMD EPYC).", "LAK bands of the undoped cell in VASP (128 atoms): 1,293 s on 32 vCPUs (AMD EPYC).", "HSE06 bands of the doped cell in VASP (128 atoms): 10,174 s on 32 vCPUs (Intel Xeon).", "HSE06 bands of the undoped cell in VASP (128 atoms): 10,877 s on 32 vCPUs (AMD EPYC)."]}